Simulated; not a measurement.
{"formula": "RbBaBr3", "space_group": "Pnma", "property": "effective masses", "method": {"name": "r²SCAN+rVV10 without spin–orbit coupling or phonons, as the bare bands' conductivity masses, averaged over each edge's carriers at 300 K", "program": "The DFT code and BoltzTraP2 26.3.1", "known_error": "We have no test on bands as narrow as its holes', whose masses depend strongly on the functional, and whose real carriers often hop as small polarons, while in our tests the electrons' masses of 12 semiconductors were 8% off HSE06's."}, "notes": ["A carrier's mass is the harmonic mean over directions.", "The distance to the next band is the least at one k-point, among the states within 0.1 eV of the edge.", "A density-of-states mass gives the effective density of states at 300 K, and can lie under the conductivity mass where a band isn't parabolic.", "The remaining notes are on the crystal's structure and ground state.", "The gap of a halide in r²SCAN+rVV10 is typically 25 to 35% too narrow, by our tests."], "structure": {"cell": {"a": 8.487, "b": 4.874, "c": 18.001}, "sites": [["Rb", "4c", 0.1315, 0.25, 0.2033], ["Ba", "4c", 0.263, 0.25, 0.9527], ["Br", "4c", 0.0071, 0.25, 0.4018], ["Br", "4c", 0.1572, 0.25, 0.7842], ["Br", "4c", 0.367, 0.25, 0.5553]], "relaxed_in": "r²SCAN+rVV10", "starting_structure": "a calculated one from the Alexandria database"}, "values": {"electron_mass_mₑ": 0.67, "electron_masses_by_direction_mₑ": {"along b": 0.57, "along a": 0.66, "along c": 0.86}, "electron_density_of_states_mass_mₑ": 0.57, "effective_density_of_conduction_states_at_300_K_per_cm3": 1.1e+19, "conduction_bottom_at": "Γ", "distance_to_the_next_conduction_band_eV": 0.01, "hole_mass_mₑ": 3.2, "hole_masses_by_direction_mₑ": {"along a": 1.6, "along b": 4.9, "along c": 12}, "hole_density_of_states_mass_mₑ": 3.0, "effective_density_of_valence_states_at_300_K_per_cm3": 1.3e+20, "valence_top_at": "Γ", "distance_to_the_next_valence_band_eV": 0.0}, "ground_state": {"method": "r²SCAN+rVV10", "program": "dft", "energy_above_hull_meV_per_atom": 20, "magnetic_order": "none"}, "run_times": {"this_property": ["r²SCAN+rVV10 single point with band energies, 6 runs (20 atoms, 12 k-points): from 10 s (bands at 56 k-points) to 58 s (bands at 320 k-points) on 16 vCPUs, summing to 3.3 min.", "BoltzTraP2, band interpolation and Boltzmann transport (20 atoms, 16 bands, 245 irreducible k-points): 12 s on 4 vCPUs (AMD EPYC).", "Together these used 54 vCPU-minutes."]}}